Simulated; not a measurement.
{"material": "amorphous SiO₂/largely crystalline HfO₂ with an oxide layer of 50% Lu and 50% Tl", "family": "dipole layers between amorphous silica and largely crystalline hafnia", "design": {"dopant": "Tl", "codopant": "Lu", "share": 50}, "added_cations_1e14_per_cm2": {"Lu": 3.63, "Tl": 3.63}, "method": "Learned potentials made this structure. NEP89 quenched the two films, and PET-MAD relaxed them, and then, with every mass set to 25 u, melted the middle of the stack at 5000 K, held it at 3200 K for 4.5 ps, cooled it to 1400 K in 9 ps and then to 100 K, and relaxed it. r²SCAN at 500 eV (PAW, Γ point, dipole correction) then relaxed it for up to 12 steps, towards 0.12 eV/Å. Atoms tagged 0 stayed where the potentials put them, and those tagged 2 moved as one body. The undoped stacks' and crystalline oxides' values were calculated beforehand in the DFT code, with the same PAW files. A threshold shift is the vacuum step of a blank, which is the same stack with a layer of HfO₂, less this stack's.", "check_against_measurements": "This method missed its check: for six elements, differences between mean shifts were 0.32 V off, where 0.25 was allowed and predicting no change gives 0.44. That supports a large change's direction, and not its size. The other quantities are unchecked. No measured shift was compared for Lu. No measured shift was compared for Tl.", "limits": "There is no silicon channel, gate metal or fixed charge, and the layer was put at the interface by hand. The potentials have no explicit long-range electrostatics. PET-MAD's energies favour large dipoles more than r²SCAN's do, so it probably exaggerates differences between layers. The slab's free faces can set its gap. The melt's height is fixed by an assumed volume for each oxide, which the added thickness mostly repeats.", "note": "This is one small glass. Its step scatters from glass to glass by 0.6 to 1.2 V, depending on the layer, so only the mean of many is a prediction. A state's shares are as the DFT code divides it among the atoms, and another division would give other shares.", "zero_of_the_shifts": "The blank only adds HfO₂ to HfO₂, which should shift nothing, yet its vacuum step lies 0.26 ± 0.05 V from that of the stack with no layer, for an unknown cause. So the zero of these shifts is unsure by about that much, and those from the blank were mostly more negative than the measured ones.", "threshold_shift_of_all_cells_V": {"mean": -0.734, "standard_error": 0.084, "cells": 125, "mean_from_the_stack_with_no_layer": -0.454}, "r2SCAN": {"vacuum_step_hafnia_less_silica_eV": -0.701, "slab_gap_eV": 3.951, "highest_filled_state_shares": {"Si": 0.0, "O": 0.93, "Hf": 0.04, "Tl": 0.02, "Lu": 0.01}, "lowest_empty_state_shares": {"Si": 0.02, "O": 0.34, "Hf": 0.03, "Tl": 0.6, "Lu": 0.01}, "threshold_shift_V": -0.915, "largest_force_left_eV_per_angstrom": 0.067, "dopants": {"Lu": {"effective_coordination_number": 5.04, "oxygen_bond_angstrom": 2.183, "share_of_its_oxygens_on_Si": 0.19, "share_of_its_oxygens_on_Hf": 0.81}, "Tl": {"effective_coordination_number": 2.76, "oxygen_bond_angstrom": 2.599, "share_of_its_oxygens_on_Si": 0.36, "share_of_its_oxygens_on_Hf": 0.73}}, "Si_O_Si_bridges": 44, "oxygens_on_one_Si": 8, "O_O_bonds": 0}, "structure_from_the_learned_potentials": {"cell_angstrom": [10.5, 10.5, 29.0], "elements": "Si O Si O O O O O O Si O O O O Si Si O Si O Si O O O O Si O Si Si O O Si O O Si Si Si O O O Si O Si O O O Si Si Si Si O O O O O O O O O O O Si Si O O Si O O Si O O O O Hf O O O O O O O O O O O Hf Hf Hf O Hf O O O O O Hf Hf O O Hf O Hf O O O Hf O O O O Hf Hf O O Hf O O O O Hf Hf O O Hf Hf O O Hf O O Hf O O O Hf Hf O O O Hf O Hf O Hf O O Tl Lu Lu O O O O O Tl O O Lu Lu Tl Tl", "tags": "1110101011001010111000011000011000001001101011011110011011100010000111001111212221121112122211122121222212112221222121112112111221111221122122221111111111111111", "positions_angstrom": [[2.553, 9.042, 15.78], [9.696, 1.14, 9.835], [2.346, 9.189, 11.49], [9.895, 1.526, 6.131], [6.203, 9.489, 12.16], [2.95, 8.216, 5.409], [3.585, 9.308, 12.532], [3.954, 6.67, 8.834], [9.76, 2.031, 12.082], [0.91, 1.539, 11.991], [7.539, 0.433, 5.363], [5.524, 9.154, 5.334], [1.54, 7.728, 11.672], [8.316, 4.594, 7.775], [6.789, 8.89, 10.797], [4.426, 3.384, 8.657], [1.464, 2.117, 10.564], [7.308, 4.385, 8.998], [1.6, 2.208, 13.254], [0.412, 2.685, 6.674], [1.203, 8.597, 7.32], [1.874, 0.763, 8.299], [1.94, 2.366, 6.258], [7.363, 5.674, 9.985], [8.242, 6.223, 11.247], [10.326, 4.081, 6.109], [7.068, 9.426, 5.804], [8.041, 10.284, 8.404], [0.317, 2.795, 8.303], [5.582, 8.32, 9.901], [5.598, 2.404, 11.57], [9.375, 7.399, 7.355], [2.1, 6.208, 6.904], [9.219, 7.242, 5.737], [4.06, 9.236, 6.064], [2.875, 1.327, 7.109], [7.245, 9.758, 16.481], [3.12, 4.274, 8.329], [8.546, 5.795, 5.412], [8.647, 2.035, 10.808], [7.964, 3.01, 19.295], [1.636, 7.568, 6.131], [7.89, 7.806, 11.248], [5.764, 4.244, 8.304], [8.166, 3.306, 9.906], [4.917, 10.245, 12.783], [8.265, 1.59, 6.24], [4.194, 8.264, 9.093], [0.636, 6.958, 10.514], [4.839, 2.925, 10.191], [7.556, 10.018, 9.907], [0.289, 7.352, 5.204], [3.415, 0.221, 6.065], [9.903, 6.102, 11.13], [3.025, 9.006, 9.993], [9.588, 9.929, 8.068], [7.9, 5.507, 12.638], [4.655, 1.129, 11.986], [5.607, 3.527, 12.71], [7.849, 1.303, 7.818], [10.303, 8.498, 8.118], [2.657, 5.803, 8.378], [1.532, 6.013, 9.552], [7.112, 9.356, 7.436], [8.732, 4.411, 6.231], [4.313, 8.902, 7.615], [8.168, 8.371, 5.203], [0.719, 1.57, 9.234], [1.271, 10.401, 11.778], [10.493, 8.161, 9.665], [4.19, 2.051, 7.754], [7.878, 3.098, 5.738], [0.899, 9.603, 18.539], [4.175, 0.666, 20.182], [6.013, 3.78, 17.805], [1.251, 8.866, 16.72], [0.714, 4.165, 23.796], [0.738, 5.559, 20.1], [4.216, 4.166, 23.796], [0.715, 9.415, 23.797], [9.467, 1.756, 21.787], [0.754, 2.916, 19.575], [4.264, 6.045, 20.136], [7.716, 9.414, 23.796], [4.773, 7.139, 15.931], [4.047, 4.018, 17.169], [6.057, 6.89, 19.556], [4.217, 9.414, 23.796], [2.389, 6.69, 19.588], [5.966, 9.732, 21.977], [5.964, 1.758, 21.787], [9.467, 9.731, 21.976], [7.753, 0.535, 20.073], [2.819, 8.598, 19.165], [7.98, 3.769, 17.235], [2.465, 8.264, 23.367], [4.212, 6.974, 23.734], [8.077, 7.891, 18.841], [9.467, 3.014, 23.369], [9.744, 2.66, 17.481], [4.216, 5.599, 22.266], [7.718, 4.165, 23.797], [7.718, 6.973, 23.737], [4.217, 1.724, 23.743], [9.409, 6.516, 19.544], [2.466, 4.483, 21.978], [5.768, 8.876, 19.3], [4.033, 9.133, 16.64], [9.467, 4.478, 21.974], [5.966, 3.014, 23.37], [9.467, 8.263, 23.368], [2.452, 0.545, 18.143], [0.716, 6.972, 23.741], [4.218, 0.352, 22.271], [2.46, 7.01, 21.783], [2.621, 5.538, 17.954], [0.717, 1.724, 23.742], [6.128, 7.109, 14.582], [4.194, 9.919, 18.578], [7.531, 9.763, 18.471], [2.468, 1.762, 21.788], [5.54, 6.619, 17.67], [9.498, 1.757, 19.474], [2.466, 3.016, 23.371], [9.529, 10.494, 18.222], [7.901, 4.776, 15.488], [2.438, 1.841, 19.726], [5.967, 4.482, 21.978], [5.967, 7.007, 21.785], [6.045, 0.9, 15.973], [7.61, 5.733, 20.171], [0.756, 0.432, 20.159], [5.814, 0.719, 18.041], [7.717, 0.349, 22.269], [0.716, 5.601, 22.267], [7.528, 2.135, 15.969], [0.406, 7.872, 19.293], [7.716, 1.723, 23.739], [0.718, 0.351, 22.27], [9.397, 5.317, 17.934], [7.718, 5.598, 22.267], [9.469, 7.007, 21.785], [5.966, 8.264, 23.366], [2.467, 9.735, 21.979], [2.146, 3.316, 16.499], [8.402, 7.778, 15.258], [6.371, 4.98, 14.075], [5.944, 2.322, 19.574], [3.811, 3.105, 19.047], [2.344, 10.385, 14.97], [2.933, 7.631, 15.035], [5.241, 0.093, 14.313], [4.536, 2.307, 15.998], [2.603, 5.778, 13.47], [7.152, 1.73, 11.438], [4.482, 5.184, 15.487], [2.691, 1.884, 15.02], [0.779, 4.219, 17.933], [9.715, 0.896, 15.673], [9.829, 4.451, 13.873]]}, "structure_after_r2SCAN": {"cell_angstrom": [10.5, 10.5, 29.0], "elements": "Si O Si O O O O O O Si O O O O Si Si O Si O Si O O O O Si O Si Si O O Si O O Si Si Si O O O Si O Si O O O Si Si Si Si O O O O O O O O O O O Si Si O O Si O O Si O O O O Hf O O O O O O O O O O O Hf Hf Hf O Hf O O O O O Hf Hf O O Hf O Hf O O O Hf O O O O Hf Hf O O Hf O O O O Hf Hf O O Hf Hf O O Hf O O Hf O O O Hf Hf O O O Hf O Hf O Hf O O Tl Lu Lu O O O O O Tl O O Lu Lu Tl Tl", "tags": "1110101011001010111000011000011000001001101011011110011011100010000111001111212221121112122211122121222212112221222121112112111221111221122122221111111111111111", "positions_angstrom": [[2.184, 8.406, 15.446], [9.688, 1.136, 9.798], [2.24, 9.039, 11.405], [9.895, 1.526, 6.131], [6.225, 9.392, 12.24], [2.95, 8.216, 5.409], [3.538, 9.093, 12.364], [3.954, 6.67, 8.834], [9.752, 1.938, 12.074], [0.878, 1.403, 11.972], [7.539, 0.433, 5.363], [5.524, 9.154, 5.334], [1.447, 7.614, 11.629], [8.316, 4.594, 7.775], [6.781, 8.84, 10.817], [4.426, 3.384, 8.657], [1.448, 2.078, 10.588], [7.304, 4.366, 8.988], [1.652, 1.973, 13.245], [0.412, 2.685, 6.674], [1.203, 8.597, 7.32], [1.874, 0.763, 8.299], [1.94, 2.366, 6.258], [7.299, 5.661, 9.953], [8.181, 6.118, 11.242], [10.326, 4.081, 6.109], [7.068, 9.426, 5.804], [8.041, 10.284, 8.404], [0.317, 2.795, 8.303], [5.511, 8.374, 9.947], [5.555, 2.197, 11.453], [9.375, 7.399, 7.355], [2.1, 6.208, 6.904], [9.219, 7.242, 5.737], [4.06, 9.236, 6.064], [2.875, 1.327, 7.109], [6.926, 9.224, 16.196], [3.12, 4.274, 8.329], [8.546, 5.795, 5.412], [8.657, 2.011, 10.796], [7.672, 2.268, 19.12], [1.636, 7.568, 6.131], [7.831, 7.71, 11.289], [5.764, 4.244, 8.304], [8.168, 3.307, 9.923], [4.792, 10.08, 12.612], [8.265, 1.59, 6.24], [4.155, 8.264, 9.087], [0.56, 6.866, 10.483], [4.813, 2.905, 10.167], [7.582, 9.938, 9.911], [0.289, 7.352, 5.204], [3.415, 0.221, 6.065], [9.824, 6.0, 11.073], [2.897, 8.934, 9.891], [9.588, 9.929, 8.068], [7.802, 5.319, 12.577], [4.65, 0.853, 11.625], [5.398, 3.201, 12.683], [7.849, 1.303, 7.818], [10.303, 8.498, 8.118], [2.657, 5.803, 8.378], [1.487, 5.958, 9.509], [7.112, 9.356, 7.436], [8.732, 4.411, 6.231], [4.313, 8.902, 7.615], [8.168, 8.371, 5.203], [0.722, 1.568, 9.231], [1.202, 10.286, 11.676], [10.436, 8.098, 9.65], [4.19, 2.051, 7.754], [7.878, 3.098, 5.738], [0.588, 8.922, 18.242], [3.844, -0.064, 19.92], [5.776, 3.307, 17.76], [0.919, 8.179, 16.431], [0.392, 3.405, 23.534], [0.421, 4.875, 19.847], [3.894, 3.406, 23.534], [0.393, 8.654, 23.534], [9.145, 0.996, 21.525], [0.457, 2.202, 19.408], [3.924, 5.333, 19.897], [7.394, 8.653, 23.534], [4.326, 6.521, 15.638], [3.819, 3.574, 17.09], [5.697, 6.146, 19.27], [3.895, 8.654, 23.534], [2.048, 6.068, 19.373], [5.644, 8.971, 21.714], [5.642, 0.998, 21.525], [9.145, 8.971, 21.714], [7.478, -0.246, 19.832], [2.498, 7.955, 18.9], [7.731, 3.189, 17.138], [2.143, 7.504, 23.105], [3.89, 6.214, 23.472], [7.738, 7.183, 18.541], [9.145, 2.254, 23.107], [9.467, 2.019, 17.312], [3.894, 4.839, 22.004], [7.396, 3.404, 23.535], [7.396, 6.212, 23.475], [3.895, 0.964, 23.481], [9.081, 5.884, 19.326], [2.144, 3.723, 21.716], [5.434, 8.13, 18.971], [3.666, 8.527, 16.335], [9.145, 3.718, 21.712], [5.644, 2.254, 23.108], [9.145, 7.503, 23.106], [2.146, -0.101, 17.839], [0.394, 6.212, 23.478], [3.896, -0.408, 22.009], [2.138, 6.25, 21.521], [2.271, 4.958, 17.738], [0.395, 0.963, 23.48], [5.822, 6.661, 14.44], [3.884, 9.235, 18.29], [7.224, 9.065, 18.203], [2.146, 1.001, 21.526], [4.93, 5.872, 17.435], [9.213, 1.026, 19.247], [2.144, 2.256, 23.109], [9.222, 9.81, 17.931], [7.76, 4.245, 15.395], [2.149, 1.15, 19.465], [5.645, 3.721, 21.716], [5.645, 6.247, 21.522], [5.8, 0.435, 15.852], [7.287, 5.034, 19.903], [0.459, -0.298, 19.891], [5.535, 0.058, 17.863], [7.395, -0.411, 22.007], [0.394, 4.841, 22.005], [7.266, 1.637, 15.817], [0.095, 7.218, 19.067], [7.394, 0.962, 23.476], [0.396, -0.409, 22.008], [9.13, 4.666, 17.751], [7.396, 4.838, 22.005], [9.147, 6.246, 21.523], [5.644, 7.504, 23.104], [2.145, 8.975, 21.717], [1.914, 2.717, 16.425], [7.988, 7.795, 14.504], [6.297, 4.613, 13.994], [5.618, 1.663, 19.38], [3.524, 2.471, 18.896], [1.943, 9.784, 14.694], [2.586, 7.024, 14.685], [4.788, 0.04, 14.142], [4.316, 1.793, 16.088], [2.876, 4.446, 12.852], [7.144, 1.655, 11.361], [4.217, 4.542, 15.206], [2.55, 1.235, 15.05], [0.503, 3.574, 17.808], [9.477, 0.45, 15.414], [9.807, 4.645, 14.165]]}, "run_times": ["melt and quench of 2 cells with the learned potential PET-MAD, 64 runs (160 atoms): 1,968 to 5,215 s each on 4 vCPUs (AMD EPYC, Intel Xeon).", "r²SCAN relaxation, 125 runs (160 atoms): 128 to 1,288 s each on 16 vCPUs (AMD EPYC, Intel Xeon).", "HSE06 single point, 4 runs (160 atoms): 514 to 918 s each on 16 vCPUs (AMD EPYC, Intel Xeon)."]}